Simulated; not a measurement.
{"formula": "CrFe2Ni6", "space_group": "Fmmm", "property": "plasma frequency and Fermi velocity", "method": {"name": "r²SCAN", "program": "The DFT code and BoltzTraP2 26.3.1", "known_error": "In our tests on 28 metals, its plasma frequencies missed the measured ones by 13% in the median and were mostly too high, most of all in the magnets Fe and FeSn, at 1.7 and 2.6 times the measured."}, "notes": ["BoltzTraP2 interpolated the bands from 350 irreducible k-points. The sums over the Fermi surface are at 300 K, without spin–orbit coupling. The plasma frequency is Drude's, unscreened. All electrons are taken to have one mean free path λ, which isn't calculated. Correlations that make electrons heavier are left out.", "These are the figures of the magnetic order that is given, and can change much with that order.", "The remaining notes are on the crystal's structure and ground state.", "r²SCAN puts the magnetic metals Cr, Fe and Co too low in energy beside many of their compounds, so one that has been made can seem unstable, most of all where that element is among its competing phases.", "r²SCAN can give a metal moments that are too large, or that the real one lacks, and can choose the wrong order."], "values": {"plasma_frequency_eV": 4.25, "rms_fermi_velocity_1e5_m_per_s": 3.18, "resistivity_times_mean_free_path_1e-16_ohm_m2": 11.5, "lowest_plasma_frequency_eV": 4.01, "highest_plasma_frequency_eV": 4.59, "resistivity_times_mean_free_path_along_best_axis_1e-16_ohm_m2": 9.4, "resistivity_times_mean_free_path_along_worst_axis_1e-16_ohm_m2": 14.3, "spin_polarisation_of_current_percent": 43}, "structure": {"cell": {"a": 3.524, "b": 10.688, "c": 10.544}, "sites": [["Cr", "4a", 0, 0, 0], ["Fe", "8h", 0, 0.3345, 0], ["Ni", "8i", 0, 0, 0.331], ["Ni", "16m", 0, 0.1683, 0.1667]], "relaxed_in": "r²SCAN", "starting_structure": "a calculated one from the Alexandria database"}, "ground_state": {"method": "r²SCAN", "program": "dft", "energy_above_hull_meV_per_atom": 96, "magnetic_order": "ferrimagnetic"}, "notes_on_the_results": {"notes": ["The plasma frequency is 4.59 eV along a, 4.13 along b and 4.01 along c, with a root mean square of 4.25.", "The resistivity times λ is 9.40 × 10⁻¹⁶ Ω m² along a, 11.7 along b and 14.3 along c, with a harmonic mean of 11.5.", "The mean plasma frequency is 3.60 eV for the majority spin and 2.26 eV for the minority spin, which add in squares. In these sums the two spins have 0.13 and 0.62 states per eV and atom, with root-mean-square velocities of 6.44 and 1.86 × 10⁵ m/s. With one relaxation time, the current's spin polarisation is 43%, in favour of the majority spin."]}, "run_times": {"this_property": ["r²SCAN single point with band energies, 3 runs (9 atoms, 900 k-points, spin-polarised): from 21 s (bands at 168 k-points) to 28 s (bands at 320 k-points) on 16 vCPUs (AMD EPYC), summing to 74 s.", "BoltzTraP2, band interpolation and Boltzmann transport, 2 runs (9 atoms, 16 bands): 28 s (350 irreducible k-points) and 29 s (168 irreducible k-points) on 4 vCPUs (AMD EPYC).", "Together these used 24 vCPU-minutes."]}}